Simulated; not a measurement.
{"formula": "Y6PdBr10", "space_group": "P-1", "property": "point defect", "of": {"defect": "O on Br's site", "site": ["Br", "2i", 0.4479, 0.8182, 0.0881]}, "method": {"name": "r²SCAN+rVV10 supercell at one k-point, searched from several starting structures in PBEsol, corrected for its size, and set against HSE06's band edges", "program": "VASP 6.6.1, with our DFT code for the band edges and the permittivity, and pydefect 0.10.1 for the correction", "known_error": "Twenty-four acceptors' levels were 0.26 eV from measured ones on average, and mostly too deep; formation energies were 0.5 eV off for Schottky and Frenkel pairs, nearly all in halides, and a like calculation of neutral oxygen vacancies was 0.8 eV off."}, "notes": ["Charges from +1 to −1 were calculated, in a supercell of 51 atoms whose images lie 10.6 Å apart. There, at one mean-value k-point, away from Γ, VASP relaxed twelve defect structures with PBEsol, and then, with r²SCAN+rVV10, the best at each charge that the defect held. A relaxation stops, often at its first step in the second functional, once it is predicted to gain under 4 meV more in the first or 8 meV in the second, and that gain is counted. One that runs out of steps may have up to 50 meV left. The size correction (after Kumagai and Oba) uses a static permittivity of 8.7 to 12.5 by axis. Of three sites it is on the one that is lowest at a charge of −1, by 0.26 and 0.39 eV in PBEsol. Its other charges were started only there, and on another site its levels may differ. Of the five sites that Br has, only three were calculated.", "Br₂ and O₂ are taken as no richer than at 1000 K and 1 bar, and all else is at 0 K.", "Only the nearest neighbours are listed, so longer bonds may be left out."], "caution": "Some of these results are doubtful; see the notes after them.", "values": {"host_band_gap_eV": 0.72, "stable_charges": [0, -1], "further_charges_may_be_stable": true, "transition_levels": [{"charges": "0/-1", "above_valence_band_eV": null, "below_conduction_band_eV": null}], "formation_energy_with_fermi_level_at_valence_band_top_eV": {"0": null, "-1": 1.6}, "formation_energy_with_fermi_level_in_mid_gap_eV": 1.24, "growth_for_these_energies": {"favours_the_defect": "most", "chemical_potentials_from_elements_at_0_K_eV": {"O": -6.8, "Br": -2.82}, "in_equilibrium_with": ["the phases into which the crystal would decompose, in its place", "solid YBr₂ (structure by analogy)", "solid YOBr from the Materials Project"]}}, "structure": {"cell": {"a": 7.213, "b": 9.058, "c": 9.062, "alpha": 108.76, "beta": 97.17, "gamma": 106.13}, "sites": [["Y", "2i", 0.0227, 0.6912, 0.9009], ["Y", "2i", 0.1254, 0.0423, 0.7455], ["Y", "2i", 0.3742, 0.1437, 0.1847], ["Pd", "1a", 0, 0, 0], ["Br", "2i", 0.0898, 0.371, 0.8206], ["Br", "2i", 0.2016, 0.7288, 0.637], ["Br", "2i", 0.2673, 0.084, 0.4645], ["Br", "2i", 0.373, 0.4702, 0.2781], ["Br", "2i", 0.4479, 0.8182, 0.0881]], "relaxed_in": "r²SCAN+rVV10", "starting_structure": "a calculated one from the Materials Project"}, "ground_state": {"method": "r²SCAN+rVV10", "program": "our DFT code", "energy_above_hull_meV_per_atom": 14, "magnetic_order": "none"}, "notes_on_the_results": {"notes": ["Aligned by the mean electrostatic potential, HSE06's valence-band top lies 0.10 eV below r²SCAN+rVV10's, and its conduction-band bottom 0.17 eV above r²SCAN+rVV10's, whose gap is 0.44 eV with the supercell's settings. Unless it is said below, a deep level stays put while those edges move, so its depth changes by that edge's shift.", "The level (0/−1) isn't settled: at a charge of 0, the search for a trapped hole found only one that has at most a quarter of its orbital on any one atom, and whose depth this method can't give. Such a carrier can still be a small polaron that one atom shares with its neighbours. By r²SCAN or r²SCAN+rVV10, with the self-interaction taken out, most that we examined had over two thirds of their orbital on seven atoms. It isn't known whether the defect can turn positive.", "At a charge of −1, it has 4 Y at 2.32 to 2.48 Å, where Br had 4 Y at 2.97 to 3.02 Å, and lies 0.8 Å off the site, and 2 Y atoms have moved 0.6 to 0.7 Å towards the defect's site.", "These energies put the crystal 14 meV per atom above its competing phases of other formulas, which is within the functional's error, so it is taken as level with them, which narrows the chemical potentials' range or fixes them.", "These further numbers aren't settled. A state at a charge of 0 isn't counted, since a carrier might trap itself more deeply. If it is counted, then by r²SCAN+rVV10's own states, at +1, 0 and −1, (0/−1) lies 0.08 eV above the valence-band top. A carrier in a wide orbital is counted from its band edge there, and moves with it from r²SCAN to HSE06. The energy of a hole in a wide orbital depends on the cell. At its one k-point, the perfect crystal's highest filled level lies 0.20 eV below the valence-band top. At a charge of 0 the search for a trapped hole found one that is bound by 0.33 eV, but only 17% of it lies on its leading atom. The distortion that traps the hole costs 0.22 eV, so that its light would peak at 0.16 eV.", "These numbers aren't settled, and are only for information. With the Fermi level at the valence-band top, the formation energy came out at 1.49 eV or less at a charge of 0. A bound isn't a run's energy, but that of the next charge with a weakly bound carrier added.", "With the Fermi level at the valence-band top, the formation energy is 1.58 eV at a charge of +1. By these runs that charge is never stable, and in a larger cell the defect may not keep it.", "The remaining notes are on the crystal's structure and ground state.", "In r²SCAN+rVV10, a gap as narrow as this crystal's is often half the real one, or less."]}, "run_times": {"this_property": ["Our DFT code, r²SCAN single point, 2 runs (17 atoms): 11 s (36 k-points) and 14 s (80 k-points) on 16 vCPUs (AMD EPYC).", "Our DFT code, r²SCAN single point with band energies, 3 runs (17 atoms, 48 k-points): from 14 s (bands at 15 k-points) to 25 s (bands at 155 k-points) on 16 vCPUs (AMD EPYC), summing to 56 s.", "Our DFT code, HSE06 single point with band energies (17 atoms, 18 k-points, bands at 5 k-points): 2.4 min on 32 vCPUs (Intel Xeon).", "Our DFT code, HSE06 single point (17 atoms, 18 k-points): 68 s on 32 vCPUs (Intel Xeon).", "Our DFT code, r²SCAN single point with band energies (17 atoms, 36 k-points, bands at 4 k-points): 5 s on 16 vCPUs (AMD EPYC).", "Our DFT code, r²SCAN DFPT Γ-point phonons, permittivity and Born charges with their ground state (17 atoms, 80 k-points, 150-point k-mesh for the density and further k-points of its own for the field's response): 16 min on 16 vCPUs (Intel Xeon).", "pydefect, finite-size charge corrections, 21 runs: 2 to 4 s each on 4 vCPUs (AMD EPYC), summing to 57 s.", "Its runs, timed or not, include those on the perfect crystal, and any on an element, but not those behind its hull of competing phases."]}}